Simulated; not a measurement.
{"formula": "CsIn4Br5", "space_group": "I4/mmm", "property": "Bader charges", "method": {"name": "r²SCAN+rVV10, with Bader's analysis of the density", "program": "our DFT code", "known_error": "In our tests on over 100 crystals, our DFT code's and VASP's mean charges of an element differed by 0.01 e in the median, and by about 0.3 e at most, in perchlorates, where our DFT code's match a calculation with all the electrons."}, "notes": ["Sites are numbered by element in the order of the structure's list, and are given only where an element's atoms differ by 0.05 e or more.", "A Bader charge is not an oxidation state: in a salt it's usually smaller, and in an alloy it also counts how the atoms share the space.", "Our own script averages the atoms' charges, and gives any maximum of the density on a bond between two like atoms of a non-metal or metalloid to those atoms.", "The remaining notes are on the crystal's structure and ground state.", "The gap of a halide in r²SCAN+rVV10 is typically 25 to 35% too narrow, by our tests."], "values": {"mean_charges_e": {"Cs": 0.82, "In": 0.72, "Br": -0.74}, "charges_of_unlike_sites_e": {"Br1": -0.79, "Br2": -0.73, "Br3": -0.72}, "mean_basin_volumes_Å3": {"Cs": 37.6, "In": 33.4, "Br": 41.0}}, "structure": {"cell": {"a": 4.75, "c": 33.463}, "sites": [["Cs", "2a", 0, 0, 0], ["In", "4e", 0, 0, 0.2016], ["In", "4e", 0, 0, 0.3975], ["Br", "2b", 0, 0, 0.5], ["Br", "4e", 0, 0, 0.1092], ["Br", "4e", 0, 0, 0.3056]], "relaxed_in": "r²SCAN+rVV10", "starting_structure": "a calculated one, made by putting other elements into a structure from the Materials Project or the Crystallography Open Database and relaxing it with the learned potential PET-OMat"}, "ground_state": {"method": "r²SCAN+rVV10", "program": "our DFT code", "energy_above_hull_meV_per_atom": 95, "magnetic_order": "none"}, "notes_on_the_results": {"notes": ["The remaining notes are on the crystal's structure and ground state.", "Another structure of this formula, one from Alexandria in space group C2/m, lies 11 meV per atom below the crystal."]}, "run_times": {"this_property": ["Our DFT code, r²SCAN+rVV10 single point with Bader charges (10 atoms, 128 k-points): 36 s on 4 vCPUs (Intel Xeon)."]}}